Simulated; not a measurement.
{"formula": "Ba2Zn2Sb2O", "space_group": "P6_3/mmc", "property": "Seebeck coefficient against doping and temperature", "of": {"carriers": "holes"}, "method": {"name": "Boltzmann equation at a constant relaxation time, on HSE06's bands with spin–orbit coupling, as our own script fitted them to its levels and r²SCAN's", "program": "The DFT code and BoltzTraP2 26.3.1", "known_error": "In our tests on 16 doped crystals with gaps under 1 eV in r²SCAN, it missed 66 measured coefficients by 20 μV/K in the median, and nine in ten by under 70. Our checks add no k-points between the lines that a note describes, so a value can occasionally be off by several times what they show, above all where many bands cross near an edge, as in a supercell."}, "notes": ["Each mass is that of one parabolic band with as many holes and the same conductivity or Seebeck coefficient. Those are of the holes alone, and count the undoped crystal's own among them.", "The values without an axis are for grains of all orientations side by side.", "While one sign of carrier conducts, the coefficient depends on how the relaxation time changes with energy, and not on its length. The second set of values has scattering in proportion to the density of states, which in doped crystals missed measurements by more, nearly always falling short, and sometimes had the wrong sign.", "Doping only moves the Fermi level in the static crystal's bands, which is crude at 10²¹ per cm³. Phonon drag and polarons are left out, and whether the crystal can be so doped or so heated isn't calculated.", "The remaining notes are on the crystal's structure and ground state.", "The gap of an oxide of Zn, Cd, In or tetravalent Sn in r²SCAN+rVV10 is often half the real one.", "With spin–orbit coupling a gap in r²SCAN+rVV10 is usually too narrow, so it needn't be nearer the real one than the gap without."], "caution": "Some of these results are doubtful; see the notes after them.", "structure": {"cell": {"a": 4.578, "c": 20.086}, "sites": [["Ba", "2a", 0, 0, 0], ["Ba", "2b", 0, 0, 0.25], ["Zn", "4f", "1/3", "2/3", 0.1493], ["Sb", "4f", "1/3", "2/3", 0.6134], ["O", "2c", "1/3", "2/3", 0.25]], "relaxed_in": "r²SCAN+rVV10", "starting_structure": "a calculated one from the Open Quantum Materials Database"}, "values": {"net_doping_per_cm3": [1e+18, 1e+19, 1e+20, 1e+21], "seebeck_coefficient_microvolt_per_K": {"300 K": [291, 128, 61, null], "600 K": [415, 232, 111, null], "900 K": [432, 308, 154, null]}, "seebeck_coefficient_with_scattering_by_density_of_states_microvolt_per_K": {"300 K": [224, 60, 13, null], "600 K": [324, 139, 34, null], "900 K": [378, 203, 62, null]}, "seebeck_coefficient_by_axis_microvolt_per_K": {"a": {"300 K": [289, 125, 60, null], "600 K": [411, 228, 110, null], "900 K": [430, 304, 153, null]}, "c": {"300 K": [323, null, null, null], "600 K": [null, null, null, null], "900 K": [null, null, null, null]}}, "conductivity_over_relaxation_time_1e18_per_ohm_m_s": {"300 K": [0.14, 1.2, 6.9, null], "600 K": [0.1, 0.93, 6.7, null], "900 K": [0.088, 0.77, 6.3, null]}, "conductivity_over_relaxation_time_by_axis_1e18_per_ohm_m_s": {"a": {"300 K": [0.2, 1.6, 9.0, null], "600 K": [0.14, 1.3, 8.7, null], "900 K": [0.12, 1.0, 8.2, null]}, "c": {"300 K": [0.031, null, null, null], "600 K": [null, null, null, null], "900 K": [null, null, null, null]}}, "undoped_seebeck_coefficient_microvolt_per_K": {"600 K": -44, "900 K": -98}, "undoped_seebeck_coefficient_with_scattering_by_density_of_states_microvolt_per_K": {"600 K": 535, "900 K": 303}, "undoped_seebeck_coefficient_by_axis_microvolt_per_K": {"a": {"600 K": -29, "900 K": -97}, "c": {"600 K": null, "900 K": null}}, "undoped_conductivity_over_relaxation_time_1e18_per_ohm_m_s": {"600 K": 0.0013, "900 K": 0.037}, "undoped_conductivity_over_relaxation_time_by_axis_1e18_per_ohm_m_s": {"a": {"600 K": 0.0017, "900 K": 0.049}, "c": {"600 K": null, "900 K": null}}, "undoped_carriers_of_each_sign_per_cm3": {"600 K": 6500000000000000.0, "900 K": 2.2e+17}, "fermi_level_below_the_valence_band_top_eV": {"300 K": [-0.02, 0.06, 0.22, null], "600 K": [-0.12, 0.01, 0.2, null], "900 K": [-0.24, -0.06, 0.17, null]}, "conductivity_mass_in_electron_masses": {"300 K": [0.2, 0.24, 0.41, null], "600 K": [0.28, 0.3, 0.42, null], "900 K": [0.35, 0.37, 0.45, null]}, "seebeck_mass_in_electron_masses": {"300 K": [0.2, 0.23, 0.45, null], "600 K": [0.27, 0.29, 0.44, null], "900 K": [0.35, 0.36, 0.46, null]}, "highest_power_factor_over_relaxation_time_1e10_W_per_m_K2_s": {"300 K": 2.7, "600 K": 8.5, "900 K": 16}, "doping_at_that_power_factor_per_cm3": {"300 K": 1e+20, "600 K": 1e+20, "900 K": 2e+20}, "seebeck_coefficient_at_that_power_factor_microvolt_per_K": {"300 K": 54, "600 K": 96, "900 K": 122}, "with_a_coefficient_of_at_least_100_microvolt_per_K": {"highest_power_factor_over_relaxation_time_1e10_W_per_m_K2_s": {"300 K": 1.9, "600 K": 8.5}, "doping_at_that_power_factor_per_cm3": {"300 K": 9e+18, "600 K": 1e+20}, "seebeck_coefficient_at_that_power_factor_microvolt_per_K": {"300 K": 136, "600 K": 101}}, "gap_of_these_bands_eV": 0.85}, "ground_state": {"method": "r²SCAN+rVV10", "program": "dft", "energy_above_hull_meV_per_atom": 0, "magnetic_order": "none"}, "notes_on_the_results": {"notes": ["The bands are r²SCAN's, corrected by a fit to HSE06's own levels at 34 k-points. Near the edges the fit misses a point that is left out of it by about 2 meV, on average.", "The bands have a gap of 0.85 eV, against a gap of 0.65 eV in r²SCAN with spin–orbit coupling.", "The sums count the calculated bands' states within 1.2 eV of the band edges, with BoltzTraP2's limit on the Fermi function's argument (fd._FD_XMAX) set to 60. For the second set, our script finds the mean squared velocity at each energy in bins of 0.005 meV, on up to eight randomly shifted k-meshes.", "BoltzTraP2 interpolated the bands from 197 k-points that symmetry leaves distinct, and misses further points near the edges by about 2 meV. The crystal's lattice planes lie up to 20.1 Å apart, so each k-point near a band edge was put on a line of 16 across the zone, at right angles to those planes. As a check, the sums were repeated with lines of half as many, and with a Fourier series that is smoother from one line to the next, each time with other random shifts. That changes the given tables of Seebeck coefficients and conductivities by 5% or less, with a coefficient's size taken as at least 86 μV/K and at most 500. Any that it changes by over 5%, or doesn't give, is null, as is an axis's coefficient wherever its conductivity is. So is any mass or power factor that rests on one, or itself changes by over 10%, or whose best doping isn't settled.", "The undoped crystal's own electrons and holes change the coefficient by 10 μV/K or more up to 10¹⁸ per cm³ at 900 K, and the second set's often at heavier doping and lower temperature too. Those values hang on the gap, and on giving electrons and holes the same relaxation time.", "The undoped values hang on the gap, and the coefficient above all on the assumption that electrons and holes have the same relaxation time. At 600 and 900 K the two sets disagree even in its sign, so the bands alone don't settle it. At 600 K they hold only for a perfect crystal, since a real one's defects can outnumber so few carriers. At 300 K so few carriers cross the gap that they aren't given.", "A Seebeck coefficient is also null where the Fermi level would lie over 0.5 eV beyond the gap, which wasn't calculated.", "The highest power factor is sought among the dopings of 10¹⁷ to 10²¹ per cm³ that give the coefficient the carriers' own sign, and leave the Fermi level within 0.5 eV of the gap. At 300 and 600 K its coefficient is under 100 μV/K in size, so the carriers' own conduction of heat would leave a poor thermoelectric."]}, "run_times": {"this_property": ["r²SCAN single point, 2 runs (14 atoms): 13 s (50 k-points) and 23 s (128 k-points) on 4 vCPUs (AMD EPYC).", "r²SCAN single point with band energies (14 atoms, 98 k-points, bands at 52 k-points): 10 s on 16 vCPUs (AMD EPYC).", "r²SCAN single point with band energies (14 atoms, 98 k-points, bands at 8 k-points): 19 s on 4 vCPUs (AMD EPYC).", "r²SCAN+SOC single point with band energies, 5 runs (14 atoms, 98 k-points): from 13 s (bands at 4 k-points) to 76 s (bands at 53 k-points) on 16 vCPUs (Intel Xeon), summing to 3.6 min.", "Gaussian-process model of a hybrid's correction to the bands, 3 runs: 1 s each on 4 vCPUs (AMD EPYC), summing to 3 s.", "HSE06+SOC single point with band energies, 3 runs (14 atoms, 16 k-points, light settings): from 82 s (bands at 12 k-points) to 3.4 min (bands at 9 k-points) on 32 vCPUs, summing to 6.8 min.", "r²SCAN+SOC single point with band energies, 2 runs (14 atoms, 98 k-points, bands at 56 k-points): 34 s each on 16 vCPUs (Intel Xeon).", "BoltzTraP2, band interpolation and Boltzmann transport, 3 runs (14 atoms, 14 bands): from 21 s (113 irreducible k-points) to 55 s (197 irreducible k-points) on 4 vCPUs (AMD EPYC), summing to 2.0 min.", "Together these used 5.1 vCPU-hours."]}}